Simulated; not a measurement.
{"formula": "Li2SrCaCl6", "space_group": "R3", "property": "electric field gradients and quadrupole couplings", "method": {"name": "r²SCAN+rVV10", "program": "dft", "known_error": "In our tests on 74 crystals, 83 quadrupole couplings of various elements lay typically 10% from the measured ones, and within 25% four times in five, though small ones can be far off."}, "notes": ["The gradients are for atoms at rest. Vzz is the tensor's principal value of largest size. A coupling is the size of eQVzz/h, for the isotope's tabulated quadrupole moment Q (Stone, IAEA, INDC(NDS)-0833, 2021). A site's number counts its element's sites in the structure's order.", "The remaining notes are on the crystal's structure and ground state.", "The gap of a halide in r²SCAN+rVV10 is typically 25 to 35% too narrow, by our tests."], "structure": {"cell": {"a": 6.752, "c": 17.897}, "sites": [["Li", "3a", 0, 0, 0], ["Li", "3a", 0, 0, 0.4964], ["Sr", "3a", 0, 0, 0.2078], ["Ca", "3a", 0, 0, 0.7002], ["Cl", "9b", 0.0051, 0.3733, 0.7605], ["Cl", "9b", 0.0085, 0.6084, 0.2624]], "relaxed_in": "r²SCAN+rVV10", "starting_structure": "a calculated one from the Alexandria database"}, "values": {"sites": {"Li1": {"Vzz_1e21_V_per_m2": 0.017, "asymmetry": 0.0, "isotope": "7Li", "quadrupole_coupling_size_MHz": 0.017, "highest_NQR_line_MHz": 0.008}, "Li2": {"Vzz_1e21_V_per_m2": 0.012, "asymmetry": 0.0, "isotope": "7Li", "quadrupole_coupling_size_MHz": 0.011, "highest_NQR_line_MHz": 0.006}, "Sr": {"Vzz_1e21_V_per_m2": 3.07, "asymmetry": 0.0, "isotope": "87Sr", "quadrupole_coupling_size_MHz": 22.6, "highest_NQR_line_MHz": 3.77}, "Ca": {"Vzz_1e21_V_per_m2": 0.81, "asymmetry": 0.0, "isotope": "43Ca", "quadrupole_coupling_size_MHz": 0.796, "highest_NQR_line_MHz": 0.171}, "Cl1": {"Vzz_1e21_V_per_m2": -2.46, "asymmetry": 0.64, "Vzz_axis": "at 88° to its shortest bond (to Li)", "isotope": "35Cl", "quadrupole_coupling_size_MHz": 4.87, "highest_NQR_line_MHz": 2.59}, "Cl2": {"Vzz_1e21_V_per_m2": -1.93, "asymmetry": 0.32, "Vzz_axis": "at 84° to its shortest bond (to Li)", "isotope": "35Cl", "quadrupole_coupling_size_MHz": 3.82, "highest_NQR_line_MHz": 1.94}}}, "ground_state": {"method": "r²SCAN+rVV10", "program": "dft", "energy_above_hull_meV_per_atom": 42, "magnetic_order": "none"}, "notes_on_the_results": {"notes": ["By Löwdin's projections, Cl1's p orbital along the axis of Vzz holds 1.89 electrons, and the two across it 1.86 each on average; Cl2's p orbital along the axis of Vzz holds 1.88 electrons, and the two across it 1.86 each on average. These counts move charge from anions to cations, so they compare only between sites with like neighbours, and to about 0.03 electron. In our tests an imbalance of under 0.2 electron followed the gradient poorly."]}, "run_times": {"this_property": ["r²SCAN+rVV10 single point with electric field gradients (10 atoms, 196 k-points): 34 s on 4 vCPUs (Intel Xeon).", "r²SCAN+rVV10 single point (10 atoms, 196 k-points): 38 s on 4 vCPUs (Intel Xeon).", "Together these used 4.8 vCPU-minutes."]}}